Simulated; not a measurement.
{"formula": "TmAs", "space_group": "Fm-3m", "property": "relaxed structure and ground state", "method": {"name": "PBEsol", "program": "our DFT code", "in_general": "The crystal is relaxed with density functional theory in our DFT code, a plane-wave PAW code, using PBEsol, a GGA functional, with spin. DFT starts from a learned potential's guess (PET-MAD or PET-OMat) where that lies near the starting structure, and from the starting structure too where the guess goes far. A few collinear magnetic orders are tried wherever a moment survives, and the relaxation keeps the starting symmetry unless such an order lowers it. All this is at 0 K, for perfectly ordered crystals, without zero-point energy, spin–orbit coupling, a Hubbard U or long-range dispersion forces.", "caveats": ["Holding 4f in the core can leave false steps in formation energy against La and Lu, which keep it in the valence. We haven't measured them in PBEsol. A frozen 4f shell overstates the lanthanides' contraction. In our r²SCAN tests against measured cells, insulators' volumes were typically 2% too large with Pr or Nd and 1 to 2% too small with Dy to Tm, against 0.5% too large with Y, La or Lu.", "Our PAW files hold the 4f electrons of Tm in the core, as those of a trivalent ion, so its 4f moments and levels are left out unless a method treats that shell by name."]}, "notes": ["Tm is calculated as trivalent, with its 4f electrons held in the core, so their moment and levels are left out. Its PAW file is pslibrary's, regenerated by Quantum ESPRESSO 7.5's atomic code with an added f projector that was set by agreement with VASP.", "Holding 4f in the core can leave false steps in formation energy against La and Lu, which keep it in the valence. We haven't measured them in PBEsol. A frozen 4f shell overstates the lanthanides' contraction. In our r²SCAN tests against measured cells, insulators' volumes were typically 2% too large with Pr or Nd and 1 to 2% too small with Dy to Tm, against 0.5% too large with Y, La or Lu."], "values": {"volume_Å3_per_atom": 22.6, "density_g_per_cm3": 8.96, "formation_energy_eV_per_atom": -1.542, "band_gap_eV": 0.0, "magnetic_order_without_4f_moments": "none"}, "structure": {"cell": {"a": 5.654}, "sites": [["Tm", "4a", 0, 0, 0], ["As", "4b", 0.5, 0.5, 0.5]], "relaxed_in": "PBEsol", "starting_structure": "a measured one from the Crystallography Open Database", "before_relaxation": {"space_group": "Fm-3m", "cell": {"a": 5.711}, "sites": [["Tm", "4a", 0, 0, 0], ["As", "4b", 0.5, 0.5, 0.5]]}}, "measured": ["Measured at an unlisted temperature: a = 5.711 Å (Wyckoff, Crystal Structures, volume 1, 1963; COD 9008750). The relaxed volume is 3.0% smaller."], "notes_on_the_results": {"notes": ["Relaxed TmAs: space group Fm-3m, 2 atoms in the primitive cell, 22.60 Å³ per atom, 8.96 g/cm³", "Neighbours: Tm has 6 As at 2.83 Å [TmAs₆ octahedron]. As has 6 Tm at 2.83 Å. The shortest Tm–Tm distance is 4.00 Å.", "Formation energy: −1.542 eV per atom, from hcp Tm (space group P6_3/mmc) and grey As (space group R-3m).", "Magnetism: no moments. No lower state came from starting with parallel spins. Tm's 4f moment is left out, since its 4f electrons are held in the core.", "Band gap (PBEsol): none, so it is a metal. Its electrons could fill whole bands, but these overlap the next by at least 1.24 eV. The density of states at the Fermi level, averaged over about 0.1 eV, is 0.12 per eV per atom."]}, "run_times": {"this_calculation": ["Our DFT code, PBEsol single point, 4 runs (2 atoms): from 1 s (6×6×6 k-mesh, spin-polarised) to 2 s (11×11×11 k-mesh, spin-polarised, light settings) on 4 vCPUs (AMD EPYC), summing to 6 s.", "Our DFT code, PBEsol relaxation, 2 runs (2 atoms): 6 s (17×17×17 k-mesh, 2 steps) and 10 s (2,000 k-points, 7 steps) on 4 vCPUs (Intel Xeon).", "Our DFT code, PBEsol single point with band energies (2 atoms, 1,024 k-points, bands at 177 k-points): 2 s on 4 vCPUs (AMD EPYC).", "Together these used 96 vCPU-seconds."]}}